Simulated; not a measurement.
{"property": "energy of a planar fault", "host": "AlN", "host_structure": "wurtzite", "fault": "inversion domain boundary of the type IDB* on (1 0 -1 0)", "series": ["The inversion domain boundary of the type IDB* on (1 0 -1 0) in wurtzite crystals", "Planar faults in wurtzite AlN"], "definition": "The energy is the excess over the perfect crystal, for each unit of the fault's area. The two elements change places across the boundary, and one side is shifted by c/2, so that as built no like atoms bond.", "method": "r²SCAN, with plane waves and PAW, in a periodic cell of 88 atoms with no vacuum, and two boundaries in its 59 Å. The learned potential PET-MAD relaxed 4 shaken starts, and 4 in cells doubled in the plane. r²SCAN relaxed the ideal structure, the potential's lowest and a shake of the best, with the atoms and the cell's third vector free. No atom was added or removed. The plane waves faded out smoothly about a cutoff of 510 eV, with Gaussian smearing of 0.01 eV, and energies are taken to zero width. It was relaxed on 9×6×1 k-points, and its energy is on 15×9×1. The DFT code's search for lower electronic states ran on each final structure, and included magnetic ones. HSE06, PBEsol and LDA repeated it as single points on r²SCAN's structures, at 480, 480 and 480 eV. The structures were scaled by 1.002 for PBEsol and 0.994 for LDA, which brings the pure host to that functional's own volume. HSE06 took the coarser mesh, and its energies add r²SCAN's change from that to the finer one. TASK gave band edges alone. There is no spin–orbit coupling, and no vibration or temperature. Neighbours are listed out to 2.30 Å, or to 1.22 times the nearest one's distance if that is more.", "known_errors": "Boundaries of this sort haven't been checked against measurements. Cells half as long again moved 14 faults' energies by 1.2 mJ/m² (0.5%) on average, and at most by 9 (2.5%). A search with about three times the starts changed none of 19 boundaries drawn at random.", "fault_energy_mJ_per_m2": {"r2SCAN": 245, "HSE06": 242, "PBEsol": 252, "LDA": 265}, "agreement": "The methods agree on the sign. They span 23, or 9% of their mean size.", "band_edges": {"about": "These are one-electron levels of the repeated cell, with no exciton. Each shift is from the perfect crystal's edge, aligned by the atoms' potentials midway between faults, and a narrowing over the gap means that the bands overlap. r²SCAN looked for the edges at the crystal's valleys and along lines of the plane's zone, and the other functionals took its best k-points, which are in the cell's first two reciprocal vectors. A share is a level's within 4 Å of a fault's middle, where 27% of the atoms lie. A level that the fault binds weakly or repels depends on the faults' spacing. A shift away from the gap comes from the repetition, and a lone fault has none. Against 12 measured falls of an exciton's energy at stacking faults, HSE06's narrowing had a median error of 23% (0.03 eV). It was within 15% for six of seven faults in 4H-SiC and 78% too large for the (4,1) fault, and 31 to 52% too small in GaN, ZnO and GaAs. Other boundaries' levels weren't checked. Cells half as long again moved five narrowings by 0.02 eV (14%) on average, and more than doubled 3C-SiC's, which is polar.", "HSE06": {"perfect_gap_eV": 5.596, "narrowing_eV": 0.085, "last_filled_level": {"shift_eV": 0.073, "share_near_a_fault": 0.82, "k_in_the_plane": [0.0, 0.0]}, "first_empty_level": {"shift_eV": -0.012, "share_near_a_fault": 0.3, "k_in_the_plane": [0.0, 0.0]}}, "r2SCAN": {"perfect_gap_eV": 4.906, "narrowing_eV": 0.088, "last_filled_level": {"shift_eV": 0.076, "share_near_a_fault": 0.84, "k_in_the_plane": [0.0, 0.0]}, "first_empty_level": {"shift_eV": -0.013, "share_near_a_fault": 0.3, "k_in_the_plane": [0.0, 0.0]}}, "TASK": {"perfect_gap_eV": 5.904, "narrowing_eV": 0.085, "last_filled_level": {"shift_eV": 0.075, "share_near_a_fault": 0.83, "k_in_the_plane": [0.0, 0.0]}, "first_empty_level": {"shift_eV": -0.01, "share_near_a_fault": 0.3, "k_in_the_plane": [0.0, 0.0]}}, "agreement_on_the_narrowing": "The methods agree on the sign. They span 0.003, or 3% of their mean size."}, "at_the_fault_r2SCAN": {"energy_for_each_cell_of_the_plane_meV": 236.3, "area_of_that_cell_ang2": 15.47, "on_the_coarser_mesh_mJ_per_m2": 245, "expansion_along_the_normal_ang": 0.031, "nearest_inequivalent_atoms": [{"element": "Al", "height_ang": -4.5, "neighbours_ang": "3 N at 1.888, 1 N at 1.901", "bader_charge_e": 2.5}, {"element": "N", "height_ang": -4.5, "neighbours_ang": "3 Al at 1.888, 1 Al at 1.901", "bader_charge_e": -2.5}, {"element": "Al", "height_ang": -3.61, "neighbours_ang": "2 N at 1.887, 2 N at 1.895", "bader_charge_e": 2.5}, {"element": "N", "height_ang": -3.6, "neighbours_ang": "2 Al at 1.887, 2 Al at 1.897", "bader_charge_e": -2.5}, {"element": "N", "height_ang": -1.81, "neighbours_ang": "2 Al at 1.874, 2 Al at 1.892", "bader_charge_e": -2.51}, {"element": "Al", "height_ang": -1.8, "neighbours_ang": "2 N at 1.871, 1 N at 1.890, 1 N at 1.896", "bader_charge_e": 2.51}, {"element": "Al", "height_ang": -0.94, "neighbours_ang": "2 N at 1.874, 1 N at 1.883, 1 N at 1.921", "bader_charge_e": 2.5}, {"element": "N", "height_ang": -0.94, "neighbours_ang": "2 Al at 1.871, 1 Al at 1.883, 1 Al at 1.921", "bader_charge_e": -2.5}]}, "starts_on_the_coarser_mesh_r2SCAN": [{"start": "the ideal structure", "atoms": 88, "energy_mJ_per_m2": 245, "sideways_move_from_the_ideal_ang": 0.1, "ended": "as the one given"}, {"start": "the potential's lowest", "atoms": 88, "energy_mJ_per_m2": 245, "sideways_move_from_the_ideal_ang": 0.1}, {"start": "a shake of the best", "atoms": 88, "energy_mJ_per_m2": 245, "sideways_move_from_the_ideal_ang": 0.1}], "perfect_crystal_r2SCAN": {"space_group": "P6_3mc (186)", "unstrained_cell_to_which_the_indices_refer": {"a_ang": 3.107, "b_ang": 3.107, "c_ang": 4.979, "alpha": 90.0, "beta": 90.0, "gamma": 120.0}, "bulk_modulus_at_fixed_shape_and_sites_GPa": 211, "unstrained_gap_eV": 4.91, "atoms": [{"element": "Al", "neighbours_ang": "3 N at 1.888, 1 N at 1.900", "bader_charge_e": 2.5}, {"element": "N", "neighbours_ang": "3 Al at 1.888, 1 Al at 1.900", "bader_charge_e": -2.5}]}, "structure_r2SCAN": {"space_group": "Pnnm (58)", "cell_ang": [[3.107, 0.0, 0.0], [0.0, 4.979, 0.0], [0.0, 0.0, 59.26]], "atoms_ang": ["Al 0.000 -0.038 0.864", "N 0.000 3.041 0.865", "Al 1.554 2.451 1.762", "N 1.554 0.551 1.761", "Al 1.554 -0.038 3.555", "N 1.554 3.041 3.556", "Al 0.000 2.451 4.453", "N 0.000 0.551 4.452", "Al 0.000 -0.038 6.246", "N 0.000 3.040 6.247", "Al 1.554 2.450 7.143", "N 1.554 0.550 7.143", "Al 1.554 -0.037 8.939", "N 1.554 3.040 8.937", "Al 0.000 2.448 9.829", "N 0.000 0.551 9.834", "Al 0.000 -0.041 11.635", "N 0.000 3.048 11.625", "Al 1.554 2.463 12.495", "N 1.554 0.542 12.499", "N 1.554 2.560 14.375", "Al 1.554 0.639 14.380", "N 0.000 0.054 15.249", "Al 0.000 3.143 15.240", "N 0.000 2.551 17.041", "Al 0.000 0.654 17.045", "N 1.554 0.062 17.937", "Al 1.554 3.139 17.936", "N 1.554 2.552 19.732", "Al 1.554 0.652 19.732", "N 0.000 0.062 20.628", "Al 0.000 3.140 20.628", "N 0.000 2.551 22.422", "Al 0.000 0.651 22.422", "N 1.554 0.061 23.319", "Al 1.554 3.140 23.320", "N 1.554 2.551 25.113", "Al 1.554 0.651 25.113", "N 0.000 0.061 26.010", "Al 0.000 3.140 26.010", "N 0.000 2.550 27.804", "Al 0.000 0.650 27.803", "N 1.554 0.061 28.700", "Al 1.554 3.140 28.701", "N 1.554 2.551 30.495", "Al 1.554 0.650 30.494", "N 0.000 0.061 31.391", "Al 0.000 3.140 31.392", "N 0.000 2.551 33.186", "Al 0.000 0.651 33.185", "N 1.554 0.062 34.082", "Al 1.554 3.140 34.083", "N 1.554 2.551 35.877", "Al 1.554 0.651 35.876", "N 0.000 0.062 36.773", "Al 0.000 3.141 36.773", "N 0.000 2.551 38.568", "Al 0.000 0.650 38.569", "N 1.554 0.062 39.464", "Al 1.554 3.143 39.459", "N 1.554 2.544 41.255", "Al 1.554 0.653 41.265", "N 0.000 0.070 42.129", "Al 0.000 3.129 42.125", "Al 0.000 -0.027 44.010", "N 0.000 3.032 44.006", "Al 1.554 2.449 44.870", "N 1.554 0.558 44.879", "Al 1.554 -0.041 46.676", "N 1.554 3.040 46.671", "Al 0.000 2.452 47.566", "N 0.000 0.551 47.567", "Al 0.000 -0.039 49.362", "N 0.000 3.040 49.362", "Al 1.554 2.451 50.258", "N 1.554 0.551 50.258", "Al 1.554 -0.039 52.052", "N 1.554 3.040 52.053", "Al 0.000 2.451 52.950", "N 0.000 0.551 52.949", "Al 0.000 -0.038 54.743", "N 0.000 3.041 54.743", "Al 1.554 2.451 55.640", "N 1.554 0.551 55.640", "Al 1.554 -0.038 57.434", "N 1.554 3.041 57.434", "Al 0.000 2.452 58.331", "N 0.000 0.551 58.330"]}, "run_times": ["r²SCAN relaxation of the perfect crystal, in the DFT code (4 atoms): 10 s on 8 vCPUs (AMD EPYC).", "a search of a boundary's structures on the learned potential PET-MAD (88 atoms): 56 s on 16 vCPUs (AMD EPYC).", "r²SCAN relaxation of a fault, with single points of it and of the perfect crystal, in the DFT code (88 atoms): 711 s on 16 vCPUs (AMD EPYC).", "HSE06 single points on r²SCAN's structures, in the DFT code (88 atoms): 445 s on 32 vCPUs (AMD EPYC).", "PBEsol search for the perfect crystal's volume, in the DFT code (4 atoms): 4 s on 8 vCPUs (AMD EPYC).", "PBEsol single points on r²SCAN's structures, in the DFT code, 2 runs (88 atoms): 39 to 67 s each on 16 vCPUs (AMD EPYC).", "LDA search for the perfect crystal's volume, in the DFT code (4 atoms): 4 s on 8 vCPUs (AMD EPYC).", "LDA single points on r²SCAN's structures, in the DFT code, 2 runs (88 atoms): 66 to 252 s each on 16 vCPUs (AMD EPYC, Intel Xeon).", "TASK single points on r²SCAN's structures, in the DFT code, 2 runs (88 atoms): 93 to 180 s each on 16 vCPUs (AMD EPYC)."]}